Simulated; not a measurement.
{"formula": "CmCd3P3", "space_group": "P6_3/mmc", "property": "orbital make-up of the electronic states", "method": {"name": "r²SCAN, with Löwdin's projections of the states", "program": "our DFT code", "known_error": "In our tests on 61 crystals, our DFT code and VASP agreed within 0.05 eV on a centre and 1 point on a share nine times in ten, but another choice of orbitals often changes a share by 10 to 60% of itself, and typically moves a centre by 0.1 eV, or by 0.3 for an early metal's d and 0.7 for a metal's p."}, "notes": ["Our DFT code projects the states on free atoms' orbitals, made orthogonal by Löwdin's method, and our own script averages over energy, so counts and shares are approximate.", "A shell's centre is the mean energy of the middle 80% of its filled states, over all its element's atoms, and its marks are the means around their 10% and 90% points. Its count includes its share of the bonds, so a formally empty shell has one too.", "In our tests against measurement (in arXiv:1505.05245 and arXiv:2007.11150), r²SCAN put the d states of Zn and Cd 1.6 to 3.2 eV too high.", "In reality the 5f states of Cm are much changed by spin–orbit coupling and by correlation, which are left out, so their figures are only a rough guide.", "The shares of the highest filled and the lowest empty state are means over any states that are degenerate with them. Those within 0.3 eV can differ, since a flatter band nearby can outweigh that state.", "The rest of the states lies in shells that aren't named, such as most elements' outer s, or in no orbital, as between the atoms. Most metals' empty p shells aren't projected on, so their neighbours' counts and shares take in part of that weight.", "The d shell of Cm is wide enough to take in part of the neighbours' states, so its weight in the filled states can be too high.", "The remaining notes are on the crystal's structure and ground state.", "Nearly all the compounds of Cm from which the hull is built are copies of like elements' compounds, so a missing competing phase is likelier than usual.", "r²SCAN can choose the wrong magnetic order, or give one to a crystal that really has none."], "values": {"filled_shells": {"Cm 6d": {"electrons_per_atom": 2.1, "centre_eV": null, "lower_mark_eV": null, "upper_mark_eV": -1.7}, "Cm 5f": {"electrons_per_atom": 7.2, "centre_eV": -3.69, "lower_mark_eV": -3.9, "upper_mark_eV": -3.1}, "Cd 4d": {"electrons_per_atom": 10.0, "centre_eV": -9.02, "lower_mark_eV": -9.6, "upper_mark_eV": -8.4}, "P 3p": {"electrons_per_atom": 4.4, "centre_eV": -2.73, "lower_mark_eV": -5.6, "upper_mark_eV": -1.1}}, "shares_within_0.3_eV_of_the_valence_band_top_percent": {"P 3p": 83, "Cd 4d": 7, "Cm 5f": 2, "Cm 6d": 1, "the rest": 6}, "shares_within_0.3_eV_of_the_conduction_band_bottom_percent": {"Cm 6d": 43, "Cm 5f": 21, "P 3p": 12, "Cd 4d": 1, "the rest": 23}, "shares_of_the_highest_filled_state_percent": {"P 3p": 84, "Cd 4d": 7, "Cm 5f": 4, "the rest": 5}, "shares_of_the_lowest_empty_state_percent": {"Cm 6d": 46, "Cm 5f": 24, "P 3p": 8, "Cd 4d": 1, "the rest": 21}}, "structure": {"cell": {"a": 4.26, "c": 21.01}, "sites": [["Cm", "2a", 0, 0, 0], ["Cd", "2c", "1/3", "2/3", 0.25], ["Cd", "4f", "1/3", "2/3", 0.6265], ["P", "2d", "1/3", "2/3", 0.75], ["P", "4f", "1/3", "2/3", 0.0759]], "relaxed_in": "r²SCAN", "starting_structure": "a guess, made by putting other elements into another crystal's structure, with its cell estimated from like compounds, by learned potentials and a fit to DFT's volumes"}, "ground_state": {"method": "r²SCAN", "program": "our DFT code", "energy_above_hull_meV_per_atom": 0, "magnetic_order": "antiferromagnetic"}, "notes_on_the_results": {"notes": ["Part of Cm 6d lies far down, among the s bands, which pull its lower mark down to −10.5 eV, and can pull its centre too, which comes out at −4.13 eV, so neither is given as a value.", "Energies are from the valence-band top, and states are counted down to −12 eV, or −17 for Cm 6d, Cd 4d and P 3p. A shell may have gaps between its marks, so its centre is a mean and needn't be a level. Weight in a distant band can pull a mark far out, and the centre too.", "The remaining notes are on the crystal's structure and ground state.", "At its size, the gap in r²SCAN is typically 20 to 40% too narrow, by our tests, and can be under half the real one."]}, "run_times": {"this_property": ["Our DFT code, r²SCAN single point with density of states (28 atoms, 84 k-points, 312-point k-mesh for the density of states, spin-polarised): 4.2 min on 16 vCPUs (Intel Xeon)."]}}